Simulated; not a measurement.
{"formula": "SrZnPu2N4", "space_group": "Cmcm", "property": "orbital make-up of the electronic states", "method": {"name": "r²SCAN, with Löwdin's projections of the states", "program": "our DFT code", "known_error": "In our tests on 61 crystals, our DFT code and VASP agreed within 0.05 eV on a centre and 1 point on a share nine times in ten, but another choice of orbitals often changes a share by 10 to 60% of itself, and typically moves a centre by 0.1 eV, or by 0.3 for an early metal's d and 0.7 for a metal's p."}, "notes": ["Our DFT code projects the states on free atoms' orbitals, made orthogonal by Löwdin's method, and our own script averages over energy, so counts and shares are approximate.", "A shell's centre is the mean energy of the middle 80% of its filled states, over all its element's atoms, and its marks are the means around their 10% and 90% points. Its count includes its share of the bonds, so a formally empty shell has one too.", "What a shell has below the lowest energy that is counted, as in the 2s bands of N, O and F, is left out, so its count can be short.", "In our tests against measurement (in arXiv:1505.05245 and arXiv:2007.11150), r²SCAN put the d states of Zn and Cd 1.6 to 3.2 eV too high.", "Energies are from the valence-band top, and states are counted down to −12 eV, or −17 for Zn 3d. A shell may have gaps between its marks, so its centre is a mean and needn't be a level. Weight in a distant band can pull a mark far out, and the centre too.", "In reality the 5f states of Pu are much changed by spin–orbit coupling and by correlation, which are left out, so their figures are only a rough guide.", "The shares of the highest filled and the lowest empty state are means over any states that are degenerate with them. Those within 0.3 eV can differ, since a flatter band nearby can outweigh that state.", "The rest of the states lies in shells that aren't named, such as most elements' outer s, or in no orbital, as between the atoms. Most metals' empty p shells aren't projected on, so their neighbours' counts and shares take in part of that weight.", "The empty d shell of Sr is projected on for the shares, and not for the counts.", "The d shells of Sr and Pu are wide enough to take in part of the neighbours' states, so their weight in the filled states can be too high.", "The remaining notes are on the crystal's structure and ground state.", "A partly filled 5f shell has several states in r²SCAN, and a calculation can end in one that is up to 0.1 eV per atom above the lowest, with another gap and another ranking of the magnetic orders.", "r²SCAN puts the filled 5f levels of plutonium too high and the empty ones too low, so the real gap may be much wider than r²SCAN's. Spin–orbit coupling, which is left out, splits the 5f bands of plutonium, and may change the band gap markedly.", "r²SCAN can choose the wrong magnetic order, or give one to a crystal that really has none."], "caution": "The crystal's structure or ground state is in some doubt; see the notes after the results.", "structure": {"cell": {"a": 3.536, "b": 11.629, "c": 11.694}, "sites": [["Sr", "4c", 0, 0.0994, 0.25], ["Zn", "4c", 0, 0.8325, 0.25], ["Pu", "8f", 0, 0.3688, 0.0534], ["N", "4a", 0, 0, 0], ["N", "4c", 0, 0.4289, 0.25], ["N", "8f", 0, 0.2559, 0.6058]], "relaxed_in": "r²SCAN", "starting_structure": "a calculated one from the Alexandria database"}, "values": {"filled_shells": {"Zn 3d": {"electrons_per_atom": 9.9, "centre_eV": -7.29, "lower_mark_eV": -7.5, "upper_mark_eV": -6.1}, "Pu 6d": {"electrons_per_atom": 1.7, "centre_eV": -3.3, "lower_mark_eV": -5.4, "upper_mark_eV": -1.5}, "Pu 5f": {"electrons_per_atom": 5.0, "centre_eV": -1.36, "lower_mark_eV": -2.9, "upper_mark_eV": -0.4}, "N 2p": {"electrons_per_atom": 4.1, "centre_eV": -2.8, "lower_mark_eV": -4.9, "upper_mark_eV": -1.4}}, "shares_within_0.3_eV_of_the_valence_band_top_percent": {"Pu 5f": 70, "N 2p": 20, "Pu 6d": 5, "Sr 4d": 1, "Zn 3d": 1, "the rest": 3}, "shares_within_0.3_eV_of_the_conduction_band_bottom_percent": {"Pu 5f": 87, "Pu 6d": 5, "N 2p": 4, "Sr 4d": 2, "the rest": 2}, "shares_of_the_highest_filled_state_percent": {"Pu 5f": 59, "N 2p": 21, "Pu 6d": 14, "Sr 4d": 1, "Zn 3d": 1, "the rest": 4}, "shares_of_the_lowest_empty_state_percent": {"Pu 5f": 86, "Pu 6d": 7, "Sr 4d": 4, "N 2p": 2, "the rest": 1}, "other_spins_edge_below_the_valence_band_top_eV": 1.11, "other_spins_edge_above_the_conduction_band_bottom_eV": 0.94, "top_and_bottom_have_opposite_spins": false}, "ground_state": {"method": "r²SCAN", "program": "our DFT code", "energy_above_hull_meV_per_atom": null, "magnetic_order": "ferromagnetic"}, "notes_on_the_results": {"notes": ["The remaining notes are on the crystal's structure and ground state.", "The ground state's moments on plutonium are the spins alone, without the orbital moments that spin–orbit coupling brings. The real moments on plutonium, and their order, may be quite different, or they may vanish.", "An order of the f orbitals shifts atoms by up to 0.04 Å, which is averaged out in the structure that is given.", "The f electrons can settle in several states here, and a plain start needn't reach the lowest. So after a first relaxation and search of the magnetic orders, our DFT code searched for it, on coarse settings and with no symmetry imposed. The r²SCAN structure and order were then found again, starting from that search's orbitals, which may have less symmetry than the structure that is given. A lower state may still exist, as in a larger cell. The crystal isn't compared with competing phases, since their orbitals weren't searched in that way. The ground state wasn't run with spin–orbit coupling, since such a run can't be started from chosen orbitals here."]}, "run_times": {"this_property": ["Our DFT code, r²SCAN single point with density of states, 2 runs (16 atoms, 243 k-points, 1,280-point k-mesh for the density of states, spin-polarised): 4.2 to 5.3 min each on 16 vCPUs (Intel Xeon).", "Of these, the runs added for the analysis of the shells (methods run: r²SCAN) used 85 vCPU-minutes.", "A calculation may also rest on runs that weren't added for it."]}}